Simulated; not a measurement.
{"formula": "In2GaBi2", "space_group": "Ibam", "property": "electric field gradients and quadrupole couplings", "method": {"name": "r²SCAN+rVV10", "program": "dft", "known_error": "In our tests on 74 crystals, 83 quadrupole couplings of various elements lay typically 10% from the measured ones, and within 25% four times in five, though small ones can be far off."}, "notes": ["The gradients are for atoms at rest. Vzz is the tensor's principal value of largest size. A coupling is the size of eQVzz/h, for the isotope's tabulated quadrupole moment Q (Stone, IAEA, INDC(NDS)-0833, 2021, and for Bi arXiv:2503.19488). The gradients are calculated with harder PAW data than usual, which can change the gradients at elements other than Bi by about a tenth.", "Spin–orbit coupling is left out, which can move the gradients at and beside In and Bi. In our tests it moved some heavy elements' by next to nothing, and Bi's in Bi₂Se₃ by over half."], "caution": "Some of these results are doubtful; see the notes after them.", "structure": {"cell": {"a": 6.658, "b": 14.649, "c": 5.402}, "sites": [["In", "8j", 0.1357, 0.4124, 0], ["Ga", "4a", 0, 0, 0.25], ["Bi", "8j", 0.183, 0.1881, 0]], "relaxed_in": "r²SCAN+rVV10", "starting_structure": "a calculated one from the Alexandria database"}, "values": {"sites": {"In": {"Vzz_1e21_V_per_m2": -1.75, "asymmetry": 0.51, "isotope": "115In", "quadrupole_coupling_size_MHz": 32.7, "highest_NQR_line_MHz": 5.32}, "Ga": {"Vzz_1e21_V_per_m2": 3.44, "asymmetry": 0.88, "isotope": "69Ga", "quadrupole_coupling_size_MHz": 14.2, "highest_NQR_line_MHz": 7.98}, "Bi": {"Vzz_1e21_V_per_m2": -15.3, "asymmetry": 0.68, "Vzz_axis": "towards a neighbouring In", "isotope": "209Bi", "quadrupole_coupling_size_MHz": 156, "highest_NQR_line_MHz": 24.9}}}, "ground_state": {"method": "r²SCAN+rVV10", "program": "dft", "energy_above_hull_meV_per_atom": 121, "magnetic_order": "none"}, "notes_on_the_results": {"notes": ["At Bi, a coarser mesh of k-points changes the gradient by 6%.", "By Löwdin's projections, Bi's p orbital along the axis of Vzz holds 1.04 electrons, and the two across it 0.97 each on average. These counts move charge from anions to cations, so they compare only between sites with like neighbours, and to about 0.03 electron. In our tests an imbalance of under 0.2 electron followed the gradient poorly.", "At In and Ga, a coarser mesh of k-points may change the gradient by up to a quarter, or by 0.04 × 10²¹ V/m² where it is small.", "Where the asymmetry is near 1, Vzz's sign and axis say little.", "The remaining notes are on the crystal's structure and ground state.", "Started from a learned potential's guess instead, DFT relaxes the crystal into another form, with space group Ibam and 29.25 Å³ per atom, which is 20 meV per atom lower, and which the energy above the hull doesn't count."]}, "run_times": {"this_property": ["r²SCAN+rVV10 single point with electric field gradients, 2 runs (10 atoms, 800 eV cutoff): 64 s (768 k-points) and 1.9 min (2,000 k-points) on 16 vCPUs (AMD EPYC).", "r²SCAN+rVV10 single point (10 atoms, 320 k-points): 16 s on 16 vCPUs (AMD EPYC).", "Together these used 52 vCPU-minutes."]}}